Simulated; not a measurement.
{"formula": "USb2O6", "space_group": "C2/m", "property": "Mössbauer parameters", "of": {"nucleus": "121Sb"}, "method": {"name": "r²SCAN+rVV10", "program": "dft", "known_error": "In our tests its isomer shifts missed 16 measured ones by 0.5 mm/s on average, and its quadrupole couplings missed 83 measured ones of various elements, three of them Sb's, by 10% in the median."}, "notes": ["The parameters are for atoms at rest. Velocities are for the γ ray of 37.13 keV. The coupling is eQVzz, for the ground level's tabulated quadrupole moment Q of −543 mb (Stone, IAEA, INDC(NDS)-0833, 2021).", "The isomer shift is against InSb, from the density at the nucleus by a straight line that is fitted to the measured shifts of 16 sites. In our tests that line put InSb itself at +0.47 mm/s, and not at zero. How well it ranks similar crystals hasn't been tested.", "Spin–orbit coupling is left out, which can move the gradients at and beside U and Sb. In our tests it moved some heavy elements' by next to nothing, and Bi's in Bi₂Se₃ by over half.", "The remaining notes are on the crystal's structure and ground state.", "Where empty 5f levels set the gap, that in r²SCAN+rVV10 can be far narrower than a hybrid functional's, and we haven't tested it against measurement.", "With spin–orbit coupling a gap in r²SCAN+rVV10 is usually too narrow, so it needn't be nearer the real one than the gap without."], "structure": {"cell": {"a": 13.542, "b": 3.975, "c": 5.054, "beta": 103.96}, "sites": [["U", "2a", 0, 0, 0], ["Sb", "4i", 0.3085, 0, 0.2646], ["O", "4i", 0.0837, 0, 0.3402], ["O", "4i", 0.1962, 0, 0.9039], ["O", "4i", 0.4321, 0, 0.1277]], "relaxed_in": "r²SCAN+rVV10", "starting_structure": "a measured one from the Crystallography Open Database"}, "values": {"sites": {"Sb": {"isomer_shift_mm_per_s": -4.03, "quadrupole_coupling_mm_per_s": 16.62, "Vzz_1e21_V_per_m2": -37.9, "asymmetry": 0.22, "Vzz_axis": "at 39° to its shortest bond (to O)"}}}, "ground_state": {"method": "r²SCAN+rVV10", "program": "dft", "energy_above_hull_meV_per_atom": 7, "magnetic_order": "none"}, "notes_on_the_results": {"notes": ["By Löwdin's projections, Sb's valence shell holds 1.67 s and 1.88 p electrons, of which the p orbital along the axis of Vzz holds 0.85 electrons, and the two across it 0.52 each on average. These counts move charge from anions to cations, so they compare only between sites with like neighbours, and to about 0.03 electron. In our tests such counts followed large changes of a gradient, but not always those of about 10%. In a few test crystals an s electron was worth about −19 mm/s of shift, and a p electron +1."]}, "run_times": {"this_property": ["r²SCAN+rVV10 single point with electric field gradients (9 atoms, 336 k-points): 24 s on 4 vCPUs (AMD EPYC).", "r²SCAN+rVV10 single point (9 atoms, 336 k-points): 28 s on 4 vCPUs (AMD EPYC).", "Together these used 3.5 vCPU-minutes."]}}